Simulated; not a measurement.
{"formula": "Ba3TiNb4O15", "space_group": "Pc", "property": "band gap", "method": {"name": "HSE06, without phonons or spin–orbit coupling, but for the values that name the coupling", "program": "dft", "known_error": "In our tests on 25 oxides of early transition metals to which it gave 2 to 4 eV, HSE06 missed the measured gap, mostly an edge of absorption, by 0.4 eV on average, and was usually too wide."}, "notes": ["HSE06's band edges were sought on its k-mesh, at points where the ground state's bands lie at or near their edges, and where its own levels pointed to a narrower gap. So a place that symmetry doesn't fix is usually taken from those bands, and is only rough.", "Coordinates of k are in the reciprocal axes of the conventional cell."], "values": {"band_gap_eV": 3.7, "gap_type": "indirect", "valence_top_at": "zone-boundary point k = (0.5, 0.5, 0)", "conduction_bottom_at": "zone-boundary point k = (0, 0.5, 0)", "least_direct_gap_eV": 4.18, "least_direct_gap_at": "near k = (0, 0, 0.38)", "band_gap_with_spin_orbit_eV": 3.7}, "structure": {"cell": {"a": 4.03, "b": 12.575, "c": 12.589, "beta": 90}, "sites": [["Ba", "2a", 0, 0.0576, 0], ["Ba", "2a", 0.0042, 0.3999, 0.348], ["Ba", "2a", 0.987, 0.2473, 0.6518], ["Ti", "2a", 0.4637, 0.1746, 0.4456], ["Nb", "2a", 0.4665, 0.3258, 0.8743], ["Nb", "2a", 0.4734, 0.0363, 0.7373], ["Nb", "2a", 0.473, 0.4624, 0.5853], ["Nb", "2a", 0.555, 0.2472, 0.1595], ["O", "2a", 0.0068, 0.0404, 0.7277], ["O", "2a", 0.0073, 0.3275, 0.8594], ["O", "2a", 0.0083, 0.4579, 0.5735], ["O", "2a", 0.011, 0.2468, 0.1525], ["O", "2a", 0.0232, 0.1765, 0.4457], ["O", "2a", 0.5048, 0.2403, 0.9961], ["O", "2a", 0.5039, 0.3885, 0.719], ["O", "2a", 0.5058, 0.0312, 0.3723], ["O", "2a", 0.5055, 0.1814, 0.7899], ["O", "2a", 0.5074, 0.0919, 0.1472], ["O", "2a", 0.5077, 0.4039, 0.16], ["O", "2a", 0.508, 0.4656, 0.9357], ["O", "2a", 0.5081, 0.1081, 0.5815], ["O", "2a", 0.5091, 0.3227, 0.5081], ["O", "2a", 0.5125, 0.2521, 0.309]], "relaxed_in": "r²SCAN", "starting_structure": "a calculated one from the Alexandria database"}, "ground_state": {"method": "r²SCAN", "program": "dft", "energy_above_hull_meV_per_atom": 15, "band_gap_eV": 2.75, "magnetic_order": "none"}, "notes_on_the_results": {"notes": ["Spin–orbit coupling doesn't change the gap in r²SCAN on this structure, and so is taken not to change HSE06's."]}, "run_times": {"this_property": ["HSE06 single point with band energies (46 atoms, 24 k-points, bands at 8 k-points): 1.8 min on 32 vCPUs (Intel Xeon).", "r²SCAN+SOC single point with band energies (46 atoms, 20 k-points, with a search for the band edges over many further k-points): 12 min on 16 vCPUs (Intel Xeon).", "Together these used 4.1 vCPU-hours.", "Of these, the runs added for a study of the band edges with spin–orbit coupling (methods run: r²SCAN+SOC) used 3.1 vCPU-hours.", "A calculation may also rest on runs that weren't added for it."]}}